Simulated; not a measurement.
{"formula": "LiF", "space_group": "Fm-3m", "property": "sound speeds, the Debye temperature, and rough estimates of the thermal conductivity", "method": {"name": "Christoffel's equation for sound, starting from the crystal as relaxed in vdW-DF-cx", "program": "VASP 6.6.1", "run_in": "vdW-DF-cx", "by_quantity": ["Debye temperature, longitudinal speed of sound, transverse speed of sound: vdW-DF-cx, from the elastic constants"], "in_general": "The elastic constants, from strained cells in the ground state's own method, give the speeds and the Debye temperature. Cahill's model gives the conductivity of a glass, and Slack's formula a rough one for the crystal, with no scattering calculated and the anharmonicity guessed from Poisson's ratio. In our test on 51 measured crystals, with r²SCAN's elastic constants, Slack's was typically off by a factor of 2.6, either way. The ground state's own program gives the stresses. Our own scripts fit the elastic constants to them, and apply the published formulas."}, "values": {"longitudinal_sound_speed_of_a_polycrystal_in_km/s": 7.3, "shear_sound_speed_of_a_polycrystal_in_km/s": 4.5, "Debye_mean_of_the_sound_speeds_in_km/s": 4.95, "highest_sound_speed_in_any_direction_in_km/s": 7.57, "lowest_sound_speed_in_any_direction_in_km/s": 4.06, "acoustic_impedance_of_a_polycrystal_in_MRayl": 18.9, "Debye_temperature_from_the_elastic_constants_in_K": 728, "least_lattice_thermal_conductivity_at_300_K_by_Cahill's_model_in_W/(m_K)": 1.63, "lattice_thermal_conductivity_at_300_K_by_Slack's_formula_in_W/(m_K)": 44.2}, "structure": {"cell": {"a": 4.05}, "sites": [["Li", "4a", 0, 0, 0], ["F", "4b", 0.5, 0.5, 0.5]], "relaxed_in": "vdW-DF-cx", "starting_structure": "a measured one from the Crystallography Open Database"}, "notes_on_the_results": {"notes": ["Sound, from the elastic constants by VASP's vdW-DF-cx: in a polycrystal 7.30 km/s lengthwise and 4.50 in shear, from a bulk modulus of 68.3 GPa, a shear modulus of 52.6 GPa and a density of 2.59 g/cm³. Its acoustic impedance is 18.9 MRayl.", "The three waves' speeds in km/s are 6.95, 4.82 and 4.82 along a. Over all directions they range from 4.06 to 7.57.", "Debye temperature: 728 K, from a mean speed of 4.95 km/s, which is over the single crystal's directions and weights the slowest waves most.", "Cahill's model gives 1.63 W/(m K) at 300 K for the conductivity that its lattice would have as a glass, which is roughly the least that it could have.", "Slack's formula gives 44 W/(m K) at 300 K, for 2 atoms in the primitive cell and a Grüneisen parameter of 1.26, which is only guessed from Poisson's ratio, 0.19. No scattering of phonons was calculated."]}, "run_times": {"this_calculation": ["The learned potential PET-OMat, finite-difference Hessian to precondition DFT's relaxation, 2 runs (2 atoms): 1 s each on 4 vCPUs (AMD EPYC).", "VASP, vdW-DF-cx relaxation in a fixed cell for the elastic constants, 2 runs (2 atoms, 10×10×10 k-mesh, 1 step): 13 to 15 s each on 16 vCPUs (AMD EPYC).", "Together these used 7.6 vCPU-minutes."]}}